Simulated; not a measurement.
{"material": "amorphous Hf₀.₆Ta₀.₄O₂.₂ on 4H-SiC", "family": "amorphous insulators on GaN and silicon carbide", "design": {"channel": "4H-SiC", "host": "Hf", "guest": "Ta", "share": 0.4, "nitrogen": 0}, "what": "one periodic stack of amorphous Hf₀.₆Ta₀.₄O₂.₂ and 4H-SiC(0001), with two interfaces", "formula": "Hf18Ta12C120H24O78Si120", "method": "Quenched from the melt with the learned potential PET-MAD, and partly relaxed in r²SCAN with the channel's inner planes held. The barriers use this stack's line-up, HSE06 edges for the channel, and dielectric-dependent PBE0 edges for the vibrating glass. The channel is two mirrored halves, whose backs are capped with hydrogen and face each other across a gap.", "check_against_measurements": {"summary": "Barriers for holes were compared with 18 photoemission values from three groups, mostly of simple oxides on GaN. A change of insulator within one group's values was 0.63 eV off, against 1.03 eV for predicting no change, but among the metal oxides alone it was hardly better than predicting no change. Barriers for electrons failed the same check (1.6 eV off, no better than no change), and oxynitrides, the interface's own dipole and the other properties are unchecked.", "properties": {"barrier for holes": {"bar": "missed, with an error in a change of 0.63 eV, where 0.5 was allowed and predicting no change gives 1.03", "least_change_taken_as_resolved": "0.65 eV"}}, "failed": {"barrier for electrons": "an error in a change of 1.63 eV, against a bar of 0.50 and 1.60 for predicting no change"}}, "known_limit": "Against 12 measured cases on GaN and SiC, ten of this method's conduction edges were within about 0.8 eV, as often high as low. MgO's was about 3 eV too low, and that of an oxide of Al and Ti 1.5 eV too high. So a change in the barrier for electrons between insulators was no better than predicting none.", "caveats": ["By our own rule, a cell is partly crystallised if its cations' strongest Bragg peak is over half a perfect crystal's. Glassy ones have 0.15 to 0.4 of it, and some lie between.", "The hybrid's gaps of these glasses can miss those of real films by about 2 eV either way. Silica's is 9.9 eV against a measured 8.9 (Afanas'ev and Stesmans, 2000), and MgO's barriers on GaN are 2.3 eV for holes and 0.1 for electrons, against a measured 1.2 and 2.8 (Supardan and colleagues, 2019)."], "against_photoemission": "This very pair wasn't compared. In the check's HfO₂ on 4H-SiC, the insulator's conduction edge over the channel's valence edge is 0.23 eV above one group's measured value, and the barrier for holes is 0.57 eV above one group's measured value. This design may miss by another amount.", "quench_ps": 13.8, "partly_crystallised": false, "strongest_bragg_peak_of_the_cations": 0.279, "barriers_ev": {"electrons": 0.532, "holes": 2.241}, "r2scan_gap_at_one_k_point_ev": 2.533, "largest_force_left_ev_angstrom": 0.068, "structure_from_learned_potential": {"lattice_angstrom": [[9.228, 5.328, 0.0], [-9.228, 5.328, 0.0], [0.0, 0.0, 46.402]], "sites_fractional": [["Si", 0.9993, 0.5018, 0.5912], ["Si", 0.1644, 0.835, 0.5895], ["Si", 0.0, 0.0009, 0.5911], ["Si", 0.1694, 0.3367, 0.5921], ["Si", 0.3277, 0.6672, 0.5918], ["Si", 0.3317, 0.1703, 0.589], ["Si", 0.499, 0.5022, 0.5899], ["Si", 0.663, 0.831, 0.593], ["Si", 0.4962, 0.9998, 0.59], ["Si", 0.6624, 0.3331, 0.5898], ["Si", 0.8347, 0.6687, 0.5907], ["Si", 0.8324, 0.1718, 0.5924], ["C", 0.1639, 0.6679, 0.577], ["C", 0.3317, 0.0017, 0.5767], ["C", 0.165, 0.1686, 0.5772], ["C", 0.3324, 0.5038, 0.5772], ["C", 0.4978, 0.8333, 0.5784], ["C", 0.499, 0.335, 0.5762], ["C", 0.6675, 0.6692, 0.5776], ["C", 0.8304, 0.0011, 0.5794], ["C", 0.6637, 0.1663, 0.5773], ["C", 0.8309, 0.4991, 0.5775], ["C", 0.9994, 0.835, 0.5762], ["C", 0.001, 0.3352, 0.578], ["Si", 0.166, 0.6663, 0.5364], ["Si", 0.333, 0.0002, 0.536], ["Si", 0.1661, 0.1671, 0.5365], ["Si", 0.3327, 0.5008, 0.5367], ["Si", 0.4999, 0.833, 0.5369], ["Si", 0.5, 0.3337, 0.5359], ["Si", 0.667, 0.6677, 0.5367], ["Si", 0.8325, 0.0, 0.5374], ["Si", 0.6663, 0.1665, 0.5364], ["Si", 0.8329, 0.4997, 0.5365], ["Si", 0.9998, 0.8336, 0.5361], ["Si", 0.0004, 0.3336, 0.537], ["C", 0.1667, 0.5, 0.5229], ["C", 0.3333, 0.8333, 0.5229], ["C", 0.1667, 1.0, 0.5229], ["C", 0.3333, 0.3333, 0.5229], ["C", 0.5, 0.6667, 0.5229], ["C", 0.5, 0.1667, 0.5229], ["C", 0.6667, 0.5, 0.5229], ["C", 0.8333, 0.8333, 0.5229], ["C", 0.6667, 1.0, 0.5229], ["C", 0.8333, 0.3333, 0.5229], ["C", 0.0, 0.6667, 0.5229], ["C", 0.0, 0.1667, 0.5229], ["Si", 0.1667, 0.5, 0.4821], ["Si", 0.3333, 0.8333, 0.4821], ["Si", 0.1667, 1.0, 0.4821], ["Si", 0.3333, 0.3333, 0.4821], ["Si", 0.5, 0.6667, 0.4821], ["Si", 0.5, 0.1667, 0.4821], ["Si", 0.6667, 0.5, 0.4821], ["Si", 0.8333, 0.8333, 0.4821], ["Si", 0.6667, 1.0, 0.4821], ["Si", 0.8333, 0.3333, 0.4821], ["Si", 0.0, 0.6667, 0.4821], ["Si", 0.0, 0.1667, 0.4821], ["C", 0.1667, 0.6667, 0.4685], ["C", 0.3333, 0.0, 0.4685], ["C", 0.1667, 0.1667, 0.4685], ["C", 0.3333, 0.5, 0.4685], ["C", 0.5, 0.8333, 0.4685], ["C", 0.5, 0.3333, 0.4685], ["C", 0.6667, 0.6667, 0.4685], ["C", 0.8333, 0.0, 0.4685], ["C", 0.6667, 0.1667, 0.4685], ["C", 0.8333, 0.5, 0.4685], ["C", 0.0, 0.8333, 0.4685], ["C", 0.0, 0.3333, 0.4685], ["Si", 0.1667, 0.6667, 0.4278], ["Si", 0.3333, 0.0, 0.4278], ["Si", 0.1667, 0.1667, 0.4278], ["Si", 0.3333, 0.5, 0.4278], ["Si", 0.5, 0.8333, 0.4278], ["Si", 0.5, 0.3333, 0.4278], ["Si", 0.6667, 0.6667, 0.4278], ["Si", 0.8333, 0.0, 0.4278], ["Si", 0.6667, 0.1667, 0.4278], ["Si", 0.8333, 0.5, 0.4278], ["Si", 0.0, 0.8333, 0.4278], ["Si", 0.0, 0.3333, 0.4278], ["C", 1.0, 0.5, 0.4143], ["C", 0.1667, 0.8333, 0.4143], ["C", 0.0, 0.0, 0.4143], ["C", 0.1667, 0.3333, 0.4143], ["C", 0.3333, 0.6667, 0.4143], ["C", 0.3333, 0.1667, 0.4143], ["C", 0.5, 0.5, 0.4143], ["C", 0.6667, 0.8333, 0.4143], ["C", 0.5, 1.0, 0.4143], ["C", 0.6667, 0.3333, 0.4143], ["C", 0.8333, 0.6667, 0.4143], ["C", 0.8333, 0.1667, 0.4143], ["Si", 1.0, 0.5, 0.3735], ["Si", 0.1667, 0.8333, 0.3735], ["Si", 0.0, 0.0, 0.3735], ["Si", 0.1667, 0.3333, 0.3735], ["Si", 0.3333, 0.6667, 0.3735], ["Si", 0.3333, 0.1667, 0.3735], ["Si", 0.5, 0.5, 0.3735], ["Si", 0.6667, 0.8333, 0.3735], ["Si", 0.5, 1.0, 0.3735], ["Si", 0.6667, 0.3333, 0.3735], ["Si", 0.8333, 0.6667, 0.3735], ["Si", 0.8333, 0.1667, 0.3735], ["C", 0.1667, 0.6667, 0.3599], ["C", 0.3333, 0.0, 0.3599], ["C", 0.1667, 0.1667, 0.3599], ["C", 0.3333, 0.5, 0.3599], ["C", 0.5, 0.8333, 0.3599], ["C", 0.5, 0.3333, 0.3599], ["C", 0.6667, 0.6667, 0.3599], ["C", 0.8333, 0.0, 0.3599], ["C", 0.6667, 0.1667, 0.3599], ["C", 0.8333, 0.5, 0.3599], ["C", 0.0, 0.8333, 0.3599], ["C", 0.0, 0.3333, 0.3599], ["H", 0.1667, 0.6667, 0.3369], ["H", 0.3333, 0.0, 0.3369], ["H", 0.1667, 0.1667, 0.3369], ["H", 0.3333, 0.5, 0.3369], ["H", 0.5, 0.8333, 0.3369], ["H", 0.5, 0.3333, 0.3369], ["H", 0.6667, 0.6667, 0.3369], ["H", 0.8333, 0.0, 0.3369], ["H", 0.6667, 0.1667, 0.3369], ["H", 0.8333, 0.5, 0.3369], ["H", 0.0, 0.8333, 0.3369], ["H", 0.0, 0.3333, 0.3369], ["Si", 0.0022, 0.4999, 0.999], ["Si", 0.165, 0.8344, 0.0025], ["Si", 0.0056, 0.0017, 0.9993], ["Si", 0.166, 0.3313, 0.999], ["Si", 0.3315, 0.6667, 0.0009], ["Si", 0.335, 0.171, 0.999], ["Si", 0.5057, 0.5068, 0.9997], ["Si", 0.6676, 0.8384, 0.0009], ["Si", 0.4969, 0.0006, 0.9989], ["Si", 0.6711, 0.344, 0.9987], ["Si", 0.8384, 0.6747, 0.0019], ["Si", 0.8343, 0.1678, 0.9998], ["C", 0.1657, 0.6668, 0.0142], ["C", 0.3336, 0.0032, 0.0134], ["C", 0.1683, 0.1686, 0.0135], ["C", 0.3339, 0.4998, 0.0124], ["C", 0.4996, 0.8356, 0.0136], ["C", 0.5022, 0.3373, 0.0128], ["C", 0.6693, 0.6721, 0.0141], ["C", 0.837, 0.0024, 0.013], ["C", 0.666, 0.1702, 0.0114], ["C", 0.8378, 0.505, 0.0134], ["C", 0.0023, 0.838, 0.015], ["C", 0.0014, 0.334, 0.0134], ["Si", 0.166, 0.6662, 0.0545], ["Si", 0.3337, 0.001, 0.0542], ["Si", 0.1668, 0.167, 0.054], ["Si", 0.3332, 0.4994, 0.0538], ["Si", 0.4998, 0.8339, 0.0543], ["Si", 0.5003, 0.3339, 0.0538], ["Si", 0.6669, 0.6675, 0.0546], ["Si", 0.8345, 0.0006, 0.054], ["Si", 0.6663, 0.1675, 0.0534], ["Si", 0.8342, 0.5005, 0.0541], ["Si", 0.0003, 0.8344, 0.055], ["Si", 0.0004, 0.3334, 0.054], ["C", 0.1667, 0.5, 0.0677], ["C", 0.3333, 0.8333, 0.0677], ["C", 0.1667, 1.0, 0.0677], ["C", 0.3333, 0.3333, 0.0677], ["C", 0.5, 0.6667, 0.0677], ["C", 0.5, 0.1667, 0.0677], ["C", 0.6667, 0.5, 0.0677], ["C", 0.8333, 0.8333, 0.0677], ["C", 0.6667, 1.0, 0.0677], ["C", 0.8333, 0.3333, 0.0677], ["C", 0.0, 0.6667, 0.0677], ["C", 0.0, 0.1667, 0.0677], ["Si", 0.1667, 0.5, 0.1085], ["Si", 0.3333, 0.8333, 0.1085], ["Si", 0.1667, 1.0, 0.1085], ["Si", 0.3333, 0.3333, 0.1085], ["Si", 0.5, 0.6667, 0.1085], ["Si", 0.5, 0.1667, 0.1085], ["Si", 0.6667, 0.5, 0.1085], ["Si", 0.8333, 0.8333, 0.1085], ["Si", 0.6667, 1.0, 0.1085], ["Si", 0.8333, 0.3333, 0.1085], ["Si", 0.0, 0.6667, 0.1085], ["Si", 0.0, 0.1667, 0.1085], ["C", 0.1667, 0.6667, 0.1221], ["C", 0.3333, 0.0, 0.1221], ["C", 0.1667, 0.1667, 0.1221], ["C", 0.3333, 0.5, 0.1221], ["C", 0.5, 0.8333, 0.1221], ["C", 0.5, 0.3333, 0.1221], ["C", 0.6667, 0.6667, 0.1221], ["C", 0.8333, 0.0, 0.1221], ["C", 0.6667, 0.1667, 0.1221], ["C", 0.8333, 0.5, 0.1221], ["C", 0.0, 0.8333, 0.1221], ["C", 0.0, 0.3333, 0.1221], ["Si", 0.1667, 0.6667, 0.1628], ["Si", 0.3333, 0.0, 0.1628], ["Si", 0.1667, 0.1667, 0.1628], ["Si", 0.3333, 0.5, 0.1628], ["Si", 0.5, 0.8333, 0.1628], ["Si", 0.5, 0.3333, 0.1628], ["Si", 0.6667, 0.6667, 0.1628], ["Si", 0.8333, 0.0, 0.1628], ["Si", 0.6667, 0.1667, 0.1628], ["Si", 0.8333, 0.5, 0.1628], ["Si", 0.0, 0.8333, 0.1628], ["Si", 0.0, 0.3333, 0.1628], ["C", 1.0, 0.5, 0.1762], ["C", 0.1667, 0.8333, 0.1762], ["C", 0.0, 0.0, 0.1762], ["C", 0.1667, 0.3333, 0.1762], ["C", 0.3333, 0.6667, 0.1762], ["C", 0.3333, 0.1667, 0.1762], ["C", 0.5, 0.5, 0.1762], ["C", 0.6667, 0.8333, 0.1762], ["C", 0.5, 1.0, 0.1762], ["C", 0.6667, 0.3333, 0.1762], ["C", 0.8333, 0.6667, 0.1762], ["C", 0.8333, 0.1667, 0.1762], ["Si", 1.0, 0.5, 0.217], ["Si", 0.1667, 0.8333, 0.217], ["Si", 0.0, 0.0, 0.217], ["Si", 0.1667, 0.3333, 0.217], ["Si", 0.3333, 0.6667, 0.217], ["Si", 0.3333, 0.1667, 0.217], ["Si", 0.5, 0.5, 0.217], ["Si", 0.6667, 0.8333, 0.217], ["Si", 0.5, 1.0, 0.217], ["Si", 0.6667, 0.3333, 0.217], ["Si", 0.8333, 0.6667, 0.217], ["Si", 0.8333, 0.1667, 0.217], ["C", 0.1667, 0.6667, 0.2306], ["C", 0.3333, 0.0, 0.2306], ["C", 0.1667, 0.1667, 0.2306], ["C", 0.3333, 0.5, 0.2306], ["C", 0.5, 0.8333, 0.2306], ["C", 0.5, 0.3333, 0.2306], ["C", 0.6667, 0.6667, 0.2306], ["C", 0.8333, 0.0, 0.2306], ["C", 0.6667, 0.1667, 0.2306], ["C", 0.8333, 0.5, 0.2306], ["C", 0.0, 0.8333, 0.2306], ["C", 0.0, 0.3333, 0.2306], ["H", 0.1667, 0.6667, 0.2537], ["H", 0.3333, 0.0, 0.2537], ["H", 0.1667, 0.1667, 0.2537], ["H", 0.3333, 0.5, 0.2537], ["H", 0.5, 0.8333, 0.2537], ["H", 0.5, 0.3333, 0.2537], ["H", 0.6667, 0.6667, 0.2537], ["H", 0.8333, 0.0, 0.2537], ["H", 0.6667, 0.1667, 0.2537], ["H", 0.8333, 0.5, 0.2537], ["H", 0.0, 0.8333, 0.2537], ["H", 0.0, 0.3333, 0.2537], ["O", 0.8855, 0.85, 0.8689], ["Hf", 0.8408, 0.3577, 0.6521], ["O", 0.9043, 0.2906, 0.6863], ["Ta", 0.0128, 0.8012, 0.9343], ["O", 0.3465, 0.1813, 0.6248], ["O", 0.7308, 0.0172, 0.9042], ["O", 0.3732, 0.0331, 0.7956], ["Hf", 0.9931, 0.8354, 0.6512], ["O", 0.8197, 0.791, 0.6756], ["O", 0.0496, 0.2168, 0.9111], ["O", 0.8536, 0.6791, 0.6254], ["O", 0.6734, 0.7965, 0.7184], ["O", 0.0838, 0.014, 0.6853], ["O", 0.5501, 0.4038, 0.9138], ["Hf", 0.2823, 0.7946, 0.657], ["O", 0.1793, 0.2167, 0.7279], ["O", 0.0049, 0.6684, 0.7646], ["O", 0.1316, 0.2637, 0.8456], ["Ta", 0.7401, 0.1675, 0.8765], ["O", 0.8189, 0.4948, 0.6837], ["O", 0.5347, 0.5294, 0.965], ["O", 0.4429, 0.3107, 0.7333], ["O", 0.8677, 0.0898, 0.8556], ["Hf", 0.9285, 0.8038, 0.7769], ["O", 0.7506, 0.5563, 0.7328], ["O", 0.0802, 0.4695, 0.8061], ["Hf", 0.322, 0.8146, 0.9412], ["O", 0.005, 0.485, 0.9639], ["O", 0.293, 0.2765, 0.7899], ["O", 0.8487, 0.6947, 0.9667], ["O", 0.9926, 0.5023, 0.6266], ["O", 0.3144, 0.0031, 0.736], ["O", 0.8328, 0.3016, 0.9083], ["O", 0.6777, 0.7043, 0.9171], ["O", 0.7614, 0.8467, 0.7777], ["O", 0.0343, 0.5096, 0.7267], ["O", 0.6429, 0.7769, 0.8351], ["O", 0.3179, 0.6659, 0.9659], ["Hf", 0.2725, 0.1157, 0.7068], ["O", 0.3412, 0.0039, 0.6743], ["O", 0.3276, 0.1754, 0.9639], ["O", 0.6821, 0.2599, 0.7314], ["O", 0.8687, 0.6281, 0.9181], ["Hf", 0.7044, 0.9752, 0.8187], ["O", 0.5757, 0.202, 0.8823], ["O", 0.1768, 0.4203, 0.7535], ["O", 0.634, 0.2097, 0.6762], ["O", 0.4144, 0.2457, 0.8381], ["Hf", 0.1808, 0.1671, 0.9354], ["Ta", 0.414, 0.95, 0.7624], ["O", 0.8268, 0.1957, 0.6269], ["Ta", 0.4755, 0.1532, 0.6492], ["Hf", 0.8899, 0.9462, 0.7077], ["O", 0.0086, 0.9912, 0.6259], ["Hf", 0.6354, 0.3858, 0.7098], ["O", 0.5552, 0.9191, 0.7874], ["O", 0.4718, 0.9811, 0.9638], ["O", 0.6454, 0.8147, 0.6287], ["O", 0.1593, 0.7865, 0.9153], ["Ta", 0.75, 0.6957, 0.8478], ["O", 0.0927, 0.9834, 0.7892], ["O", 0.152, 0.0203, 0.8457], ["Hf", 0.1173, 0.5675, 0.7682], ["O", 0.1907, 0.3426, 0.6268], ["O", 0.8775, 0.1549, 0.8011], ["O", 0.62, 0.505, 0.8621], ["O", 0.4522, 0.8038, 0.6771], ["O", 0.7458, 0.9869, 0.6806], ["O", 0.8366, 0.1664, 0.9647], ["O", 0.1547, 0.8252, 0.9668], ["O", 0.1527, 0.3123, 0.9631], ["O", 0.0933, 0.7411, 0.6796], ["Hf", 0.3518, 0.4082, 0.656], ["O", 0.8932, 0.1248, 0.7269], ["O", 0.3131, 0.6759, 0.6268], ["O", 0.6508, 0.3171, 0.6262], ["O", 0.4764, 0.0014, 0.6264], ["O", 0.4511, 0.7863, 0.9141], ["Ta", 0.6159, 0.7808, 0.6693], ["O", 0.8711, 0.3302, 0.8523], ["Hf", 0.0677, 0.3351, 0.714], ["Ta", 0.6385, 0.8473, 0.9255], ["O", 0.9617, 0.8376, 0.7322], ["O", 0.2934, 0.2131, 0.8953], ["O", 0.2199, 0.4164, 0.6859], ["O", 0.4649, 0.5689, 0.7607], ["O", 0.0241, 0.995, 0.9639], ["Ta", 0.6797, 0.5294, 0.9392], ["O", 0.421, 0.2755, 0.6777], ["O", 0.1673, 0.8398, 0.6255], ["O", 0.0567, 0.971, 0.9125], ["O", 0.4956, 0.4955, 0.6243], ["O", 0.5566, 0.9616, 0.7348], ["Ta", 0.9925, 0.2947, 0.828], ["O", 0.6145, 0.0462, 0.8454], ["O", 0.8461, 0.6917, 0.815], ["O", 0.3082, 0.7483, 0.7627], ["Hf", 0.7177, 0.1223, 0.7081], ["Ta", 0.2613, 0.1077, 0.813], ["Hf", 0.0403, 0.074, 0.8731], ["O", 0.5165, 0.5817, 0.6772], ["Hf", 0.9484, 0.6399, 0.7159], ["O", 0.6847, 0.3848, 0.964], ["Ta", 0.4822, 0.306, 0.8761], ["Hf", 0.5853, 0.7847, 0.7552], ["O", 0.6647, 0.8535, 0.9655], ["Ta", 0.3303, 0.3707, 0.7553], ["Hf", 0.9659, 0.3138, 0.9379]]}, "structure_after_r2scan": {"lattice_angstrom": [[9.228, 5.328, 0.0], [-9.228, 5.328, 0.0], [0.0, 0.0, 46.402]], "sites_fractional": [["Si", 0.999, 0.4991, 0.5913], ["Si", 0.1647, 0.8326, 0.5895], ["Si", 0.0002, 0.9981, 0.5912], ["Si", 0.1696, 0.3343, 0.5918], ["Si", 0.3282, 0.665, 0.5914], ["Si", 0.3321, 0.1681, 0.5888], ["Si", 0.4992, 0.5001, 0.5897], ["Si", 0.6629, 0.8289, 0.5924], ["Si", 0.4964, 0.998, 0.5897], ["Si", 0.663, 0.3311, 0.5897], ["Si", 0.8343, 0.6663, 0.5905], ["Si", 0.8326, 0.169, 0.5922], ["C", 0.1638, 0.6656, 0.5771], ["C", 0.3316, 0.9997, 0.5766], ["C", 0.1649, 0.1661, 0.5772], ["C", 0.3327, 0.5018, 0.5771], ["C", 0.4981, 0.8318, 0.5782], ["C", 0.4995, 0.3334, 0.5762], ["C", 0.6673, 0.6671, 0.5774], ["C", 0.831, 0.9991, 0.5794], ["C", 0.6642, 0.1646, 0.5773], ["C", 0.831, 0.4974, 0.5775], ["C", 0.9995, 0.8329, 0.5763], ["C", 0.0011, 0.3331, 0.578], ["Si", 0.1658, 0.6659, 0.5364], ["Si", 0.3328, 0.9998, 0.536], ["Si", 0.166, 0.1665, 0.5365], ["Si", 0.3328, 0.5005, 0.5366], ["Si", 0.4999, 0.8328, 0.5368], ["Si", 0.5002, 0.3335, 0.5359], ["Si", 0.667, 0.6672, 0.5366], ["Si", 0.8327, 0.9997, 0.5374], ["Si", 0.6663, 0.1661, 0.5364], ["Si", 0.8328, 0.4994, 0.5366], ["Si", 0.9999, 0.8332, 0.5362], ["Si", 0.0005, 0.3333, 0.537], ["C", 0.1667, 0.5, 0.5229], ["C", 0.3333, 0.8333, 0.5229], ["C", 0.1667, 1.0, 0.5229], ["C", 0.3333, 0.3333, 0.5229], ["C", 0.5, 0.6667, 0.5229], ["C", 0.5, 0.1667, 0.5229], ["C", 0.6667, 0.5, 0.5229], ["C", 0.8333, 0.8333, 0.5229], ["C", 0.6667, 1.0, 0.5229], ["C", 0.8333, 0.3333, 0.5229], ["C", 0.0, 0.6667, 0.5229], ["C", 0.0, 0.1667, 0.5229], ["Si", 0.1667, 0.5, 0.4821], ["Si", 0.3333, 0.8333, 0.4821], ["Si", 0.1667, 1.0, 0.4821], ["Si", 0.3333, 0.3333, 0.4821], ["Si", 0.5, 0.6667, 0.4821], ["Si", 0.5, 0.1667, 0.4821], ["Si", 0.6667, 0.5, 0.4821], ["Si", 0.8333, 0.8333, 0.4821], ["Si", 0.6667, 1.0, 0.4821], ["Si", 0.8333, 0.3333, 0.4821], ["Si", 0.0, 0.6667, 0.4821], ["Si", 0.0, 0.1667, 0.4821], ["C", 0.1667, 0.6667, 0.4685], ["C", 0.3333, 0.0, 0.4685], ["C", 0.1667, 0.1667, 0.4685], ["C", 0.3333, 0.5, 0.4685], ["C", 0.5, 0.8333, 0.4685], ["C", 0.5, 0.3333, 0.4685], ["C", 0.6667, 0.6667, 0.4685], ["C", 0.8333, 0.0, 0.4685], ["C", 0.6667, 0.1667, 0.4685], ["C", 0.8333, 0.5, 0.4685], ["C", 0.0, 0.8333, 0.4685], ["C", 0.0, 0.3333, 0.4685], ["Si", 0.1667, 0.6667, 0.4278], ["Si", 0.3333, 0.0, 0.4278], ["Si", 0.1667, 0.1667, 0.4278], ["Si", 0.3333, 0.5, 0.4278], ["Si", 0.5, 0.8333, 0.4278], ["Si", 0.5, 0.3333, 0.4278], ["Si", 0.6667, 0.6667, 0.4278], ["Si", 0.8333, 0.0, 0.4278], ["Si", 0.6667, 0.1667, 0.4278], ["Si", 0.8333, 0.5, 0.4278], ["Si", 0.0, 0.8333, 0.4278], ["Si", 0.0, 0.3333, 0.4278], ["C", 1.0, 0.5, 0.4143], ["C", 0.1667, 0.8333, 0.4143], ["C", 0.0, 0.0, 0.4143], ["C", 0.1667, 0.3333, 0.4143], ["C", 0.3333, 0.6667, 0.4143], ["C", 0.3333, 0.1667, 0.4143], ["C", 0.5, 0.5, 0.4143], ["C", 0.6667, 0.8333, 0.4143], ["C", 0.5, 1.0, 0.4143], ["C", 0.6667, 0.3333, 0.4143], ["C", 0.8333, 0.6667, 0.4143], ["C", 0.8333, 0.1667, 0.4143], ["Si", 1.0, 0.5, 0.3735], ["Si", 0.1667, 0.8333, 0.3735], ["Si", 0.0, 0.0, 0.3735], ["Si", 0.1667, 0.3333, 0.3735], ["Si", 0.3333, 0.6667, 0.3735], ["Si", 0.3333, 0.1667, 0.3735], ["Si", 0.5, 0.5, 0.3735], ["Si", 0.6667, 0.8333, 0.3735], ["Si", 0.5, 1.0, 0.3735], ["Si", 0.6667, 0.3333, 0.3735], ["Si", 0.8333, 0.6667, 0.3735], ["Si", 0.8333, 0.1667, 0.3735], ["C", 0.1667, 0.6667, 0.3599], ["C", 0.3333, 0.0, 0.3599], ["C", 0.1667, 0.1667, 0.3599], ["C", 0.3333, 0.5, 0.3599], ["C", 0.5, 0.8333, 0.3599], ["C", 0.5, 0.3333, 0.3599], ["C", 0.6667, 0.6667, 0.3599], ["C", 0.8333, 0.0, 0.3599], ["C", 0.6667, 0.1667, 0.3599], ["C", 0.8333, 0.5, 0.3599], ["C", 0.0, 0.8333, 0.3599], ["C", 0.0, 0.3333, 0.3599], ["H", 0.1667, 0.6667, 0.3369], ["H", 0.3333, 0.0, 0.3369], ["H", 0.1667, 0.1667, 0.3369], ["H", 0.3333, 0.5, 0.3369], ["H", 0.5, 0.8333, 0.3369], ["H", 0.5, 0.3333, 0.3369], ["H", 0.6667, 0.6667, 0.3369], ["H", 0.8333, 0.0, 0.3369], ["H", 0.6667, 0.1667, 0.3369], ["H", 0.8333, 0.5, 0.3369], ["H", 0.0, 0.8333, 0.3369], ["H", 0.0, 0.3333, 0.3369], ["Si", 0.0016, 0.4965, 0.9986], ["Si", 0.1642, 0.832, 0.0016], ["Si", 0.0036, 0.0014, 1.0], ["Si", 0.1662, 0.3286, 0.9991], ["Si", 0.3319, 0.6641, 0.0009], ["Si", 0.3344, 0.1682, 0.9994], ["Si", 0.5047, 0.5031, 0.9999], ["Si", 0.6674, 0.8354, 0.0008], ["Si", 0.4959, 0.9972, 0.9988], ["Si", 0.6692, 0.3388, 0.9991], ["Si", 0.8375, 0.6703, 0.0011], ["Si", 0.8335, 0.1652, 0.9996], ["C", 0.1654, 0.6649, 0.0136], ["C", 0.3326, 0.0002, 0.0132], ["C", 0.1685, 0.1669, 0.0139], ["C", 0.3339, 0.4977, 0.0124], ["C", 0.4996, 0.833, 0.0135], ["C", 0.5017, 0.3346, 0.0131], ["C", 0.6695, 0.6694, 0.0137], ["C", 0.835, 0.0003, 0.0133], ["C", 0.6652, 0.1669, 0.0114], ["C", 0.837, 0.5016, 0.013], ["C", 0.001, 0.8349, 0.0143], ["C", 0.001, 0.3316, 0.0132], ["Si", 0.1658, 0.6658, 0.0543], ["Si", 0.3332, 0.0002, 0.0541], ["Si", 0.1669, 0.1668, 0.0542], ["Si", 0.3331, 0.4989, 0.0539], ["Si", 0.4998, 0.8334, 0.0542], ["Si", 0.5002, 0.3334, 0.0539], ["Si", 0.6672, 0.6671, 0.0544], ["Si", 0.834, 0.0002, 0.0541], ["Si", 0.666, 0.1667, 0.0534], ["Si", 0.8342, 0.5001, 0.0539], ["Si", 0.0001, 0.8337, 0.0547], ["Si", 0.0003, 0.333, 0.0539], ["C", 0.1667, 0.5, 0.0677], ["C", 0.3333, 0.8333, 0.0677], ["C", 0.1667, 1.0, 0.0677], ["C", 0.3333, 0.3333, 0.0677], ["C", 0.5, 0.6667, 0.0677], ["C", 0.5, 0.1667, 0.0677], ["C", 0.6667, 0.5, 0.0677], ["C", 0.8333, 0.8333, 0.0677], ["C", 0.6667, 1.0, 0.0677], ["C", 0.8333, 0.3333, 0.0677], ["C", 0.0, 0.6667, 0.0677], ["C", 0.0, 0.1667, 0.0677], ["Si", 0.1667, 0.5, 0.1085], ["Si", 0.3333, 0.8333, 0.1085], ["Si", 0.1667, 1.0, 0.1085], ["Si", 0.3333, 0.3333, 0.1085], ["Si", 0.5, 0.6667, 0.1085], ["Si", 0.5, 0.1667, 0.1085], ["Si", 0.6667, 0.5, 0.1085], ["Si", 0.8333, 0.8333, 0.1085], ["Si", 0.6667, 1.0, 0.1085], ["Si", 0.8333, 0.3333, 0.1085], ["Si", 0.0, 0.6667, 0.1085], ["Si", 0.0, 0.1667, 0.1085], ["C", 0.1667, 0.6667, 0.1221], ["C", 0.3333, 0.0, 0.1221], ["C", 0.1667, 0.1667, 0.1221], ["C", 0.3333, 0.5, 0.1221], ["C", 0.5, 0.8333, 0.1221], ["C", 0.5, 0.3333, 0.1221], ["C", 0.6667, 0.6667, 0.1221], ["C", 0.8333, 0.0, 0.1221], ["C", 0.6667, 0.1667, 0.1221], ["C", 0.8333, 0.5, 0.1221], ["C", 0.0, 0.8333, 0.1221], ["C", 0.0, 0.3333, 0.1221], ["Si", 0.1667, 0.6667, 0.1628], ["Si", 0.3333, 0.0, 0.1628], ["Si", 0.1667, 0.1667, 0.1628], ["Si", 0.3333, 0.5, 0.1628], ["Si", 0.5, 0.8333, 0.1628], ["Si", 0.5, 0.3333, 0.1628], ["Si", 0.6667, 0.6667, 0.1628], ["Si", 0.8333, 0.0, 0.1628], ["Si", 0.6667, 0.1667, 0.1628], ["Si", 0.8333, 0.5, 0.1628], ["Si", 0.0, 0.8333, 0.1628], ["Si", 0.0, 0.3333, 0.1628], ["C", 1.0, 0.5, 0.1762], ["C", 0.1667, 0.8333, 0.1762], ["C", 0.0, 0.0, 0.1762], ["C", 0.1667, 0.3333, 0.1762], ["C", 0.3333, 0.6667, 0.1762], ["C", 0.3333, 0.1667, 0.1762], ["C", 0.5, 0.5, 0.1762], ["C", 0.6667, 0.8333, 0.1762], ["C", 0.5, 1.0, 0.1762], ["C", 0.6667, 0.3333, 0.1762], ["C", 0.8333, 0.6667, 0.1762], ["C", 0.8333, 0.1667, 0.1762], ["Si", 1.0, 0.5, 0.217], ["Si", 0.1667, 0.8333, 0.217], ["Si", 0.0, 0.0, 0.217], ["Si", 0.1667, 0.3333, 0.217], ["Si", 0.3333, 0.6667, 0.217], ["Si", 0.3333, 0.1667, 0.217], ["Si", 0.5, 0.5, 0.217], ["Si", 0.6667, 0.8333, 0.217], ["Si", 0.5, 1.0, 0.217], ["Si", 0.6667, 0.3333, 0.217], ["Si", 0.8333, 0.6667, 0.217], ["Si", 0.8333, 0.1667, 0.217], ["C", 0.1667, 0.6667, 0.2306], ["C", 0.3333, 0.0, 0.2306], ["C", 0.1667, 0.1667, 0.2306], ["C", 0.3333, 0.5, 0.2306], ["C", 0.5, 0.8333, 0.2306], ["C", 0.5, 0.3333, 0.2306], ["C", 0.6667, 0.6667, 0.2306], ["C", 0.8333, 0.0, 0.2306], ["C", 0.6667, 0.1667, 0.2306], ["C", 0.8333, 0.5, 0.2306], ["C", 0.0, 0.8333, 0.2306], ["C", 0.0, 0.3333, 0.2306], ["H", 0.1667, 0.6667, 0.2537], ["H", 0.3333, 0.0, 0.2537], ["H", 0.1667, 0.1667, 0.2537], ["H", 0.3333, 0.5, 0.2537], ["H", 0.5, 0.8333, 0.2537], ["H", 0.5, 0.3333, 0.2537], ["H", 0.6667, 0.6667, 0.2537], ["H", 0.8333, 0.0, 0.2537], ["H", 0.6667, 0.1667, 0.2537], ["H", 0.8333, 0.5, 0.2537], ["H", 0.0, 0.8333, 0.2537], ["H", 0.0, 0.3333, 0.2537], ["O", 0.8901, 0.8163, 0.8693], ["Hf", 0.8428, 0.3491, 0.6522], ["O", 0.906, 0.2793, 0.6861], ["Ta", 0.0047, 0.7594, 0.9325], ["O", 0.3488, 0.1784, 0.6246], ["O", 0.7474, 0.0003, 0.9038], ["O", 0.3579, 0.0124, 0.7946], ["Hf", 0.9933, 0.8291, 0.651], ["O", 0.8178, 0.7827, 0.6754], ["O", 0.0573, 0.2038, 0.9114], ["O", 0.8525, 0.6747, 0.6253], ["O", 0.6736, 0.7877, 0.7193], ["O", 0.0831, 0.9995, 0.6857], ["O", 0.5308, 0.3764, 0.9144], ["Hf", 0.2835, 0.7884, 0.6567], ["O", 0.1862, 0.2083, 0.7257], ["O", 0.016, 0.6584, 0.7658], ["O", 0.1399, 0.1968, 0.8367], ["Ta", 0.758, 0.1497, 0.8765], ["O", 0.8234, 0.4869, 0.6847], ["O", 0.5303, 0.5196, 0.9649], ["O", 0.4454, 0.2855, 0.7329], ["O", 0.8858, 0.0674, 0.8557], ["Hf", 0.921, 0.7785, 0.7776], ["O", 0.7588, 0.5448, 0.7347], ["O", 0.0806, 0.4268, 0.8043], ["Hf", 0.3245, 0.8068, 0.9412], ["O", 0.0047, 0.4814, 0.9633], ["O", 0.2966, 0.255, 0.7882], ["O", 0.8467, 0.6801, 0.9653], ["O", 0.9908, 0.4963, 0.6267], ["O", 0.3085, 0.9768, 0.7352], ["O", 0.8442, 0.2885, 0.9072], ["O", 0.6654, 0.6809, 0.9161], ["O", 0.7512, 0.8201, 0.779], ["O", 0.0352, 0.4952, 0.7274], ["O", 0.6413, 0.7468, 0.8371], ["O", 0.3213, 0.6611, 0.9657], ["Hf", 0.2754, 0.0982, 0.7062], ["O", 0.3427, 0.997, 0.6737], ["O", 0.3287, 0.1714, 0.9644], ["O", 0.6982, 0.2551, 0.7324], ["O", 0.851, 0.5923, 0.9164], ["Hf", 0.6983, 0.941, 0.8187], ["O", 0.5876, 0.1818, 0.8827], ["O", 0.1861, 0.4099, 0.752], ["O", 0.6349, 0.2011, 0.6772], ["O", 0.4126, 0.2154, 0.8389], ["Hf", 0.1717, 0.1454, 0.9371], ["Ta", 0.4064, 0.9289, 0.7632], ["O", 0.8263, 0.1894, 0.6268], ["Ta", 0.4788, 0.152, 0.6492], ["Hf", 0.8893, 0.9322, 0.7083], ["O", 0.0081, 0.9852, 0.626], ["Hf", 0.6436, 0.375, 0.7116], ["O", 0.5473, 0.8948, 0.789], ["O", 0.4704, 0.9749, 0.9637], ["O", 0.6452, 0.8108, 0.6281], ["O", 0.1484, 0.7373, 0.9151], ["Ta", 0.7469, 0.6624, 0.8488], ["O", 0.0745, 0.9591, 0.792], ["O", 0.1581, 0.9717, 0.8475], ["Hf", 0.1181, 0.5461, 0.7685], ["O", 0.1911, 0.3385, 0.6264], ["O", 0.8686, 0.1202, 0.8], ["O", 0.6175, 0.4708, 0.8625], ["O", 0.4559, 0.8025, 0.6767], ["O", 0.7479, 0.9777, 0.681], ["O", 0.8378, 0.164, 0.9644], ["O", 0.1541, 0.8214, 0.9655], ["O", 0.1545, 0.3086, 0.9632], ["O", 0.0954, 0.7321, 0.68], ["Hf", 0.3523, 0.4008, 0.6554], ["O", 0.8983, 0.1141, 0.7268], ["O", 0.3145, 0.6717, 0.6265], ["O", 0.6518, 0.3129, 0.6265], ["O", 0.4773, 0.9995, 0.6262], ["O", 0.4575, 0.7872, 0.9139], ["Ta", 0.6167, 0.7748, 0.6684], ["O", 0.8916, 0.3021, 0.8509], ["Hf", 0.0724, 0.3248, 0.7132], ["Ta", 0.6408, 0.833, 0.9254], ["O", 0.9592, 0.8231, 0.7332], ["O", 0.2834, 0.1691, 0.894], ["O", 0.2205, 0.414, 0.6848], ["O", 0.4715, 0.5494, 0.7593], ["O", 0.0177, 0.0016, 0.9649], ["Ta", 0.6653, 0.5071, 0.9389], ["O", 0.4196, 0.2668, 0.6772], ["O", 0.1677, 0.8353, 0.6255], ["O", 0.0519, 0.9377, 0.9143], ["O", 0.4962, 0.492, 0.6242], ["O", 0.5598, 0.9555, 0.7368], ["Ta", 0.9988, 0.2507, 0.8256], ["O", 0.6259, 0.0235, 0.8466], ["O", 0.8353, 0.6589, 0.8149], ["O", 0.3113, 0.7248, 0.7622], ["Hf", 0.721, 0.111, 0.7088], ["Ta", 0.2477, 0.0867, 0.8152], ["Hf", 0.0499, 0.034, 0.8732], ["O", 0.5149, 0.5767, 0.6768], ["Hf", 0.9555, 0.63, 0.7165], ["O", 0.6779, 0.3704, 0.9639], ["Ta", 0.4808, 0.2721, 0.877], ["Hf", 0.5783, 0.7657, 0.7556], ["O", 0.6657, 0.8444, 0.9653], ["Ta", 0.3339, 0.3518, 0.7543], ["Hf", 0.9752, 0.3079, 0.9383]]}, "definitions": "The barrier for holes is the channel's valence edge less the insulator's, and that for electrons is the insulator's conduction edge less the channel's. By our own rule, the glass's valence edge passes over one filled level for every 20 anions, which in oxides usually puts it 0.2 to 0.7 eV under the highest, and with nitrogen can put it further. Its conduction edge passes over up to as many empty levels that are spread over fewer than ten atoms.", "run_times": ["r²SCAN and HSE06 on the channel's crystal (8 atoms): 8 s on 16 vCPUs (Intel Xeon).", "melt, quench and vibrations of the glass with PET-MAD, 6 runs (96 atoms): 2,324 to 2,488 s each on 4 vCPUs (AMD EPYC).", "r²SCAN relaxation of the glass in the DFT code, 6 runs (96 atoms): 133 to 468 s each on 16 vCPUs (AMD EPYC, Intel Xeon).", "levels of the glass in the DFT code, once with HSE06 and twice with dielectric-dependent PBE0, 6 runs (96 atoms): 323 to 641 s each on 16 vCPUs (AMD EPYC, Intel Xeon).", "melt and quench of the insulator on the channel with PET-MAD, 10 runs (276 atoms): 741 to 1,582 s each on 16 vCPUs (AMD EPYC, Intel Xeon).", "r²SCAN relaxation of the stack in the DFT code, 10 runs (372 atoms): 220 to 579 s each on 16 vCPUs (AMD EPYC, Intel Xeon)."]}